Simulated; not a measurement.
{"material": "amorphous Ge₁₀Si₅S₈₅", "nominal_atomic_percent": {"Ge": 10.0, "S": 85.0, "Si": 5.0}, "how_its_cells_were_made": "A learned potential (a NEP) cooled 6 melts of about 100 atoms (starting temperature 1200 K) at 0.7 K/ps, under 0.3 GPa, and another, PET-MAD, annealed them. VASP, in r²SCAN+rVV10 without spin, then relaxed each glass's atoms and volume at 0 K. The melts were cooled under a load, which was chosen to bring six trial glasses near their measured densities. So fast a quench leaves more disorder than a real glass has, and the composition may really crystallise or unmix.", "cell": "Number 3 of 6. One cell's values scatter about the glass's.", "atoms_in_the_cell": {"Ge": 10, "S": 85, "Si": 5}, "structure": {"method": "A learned potential's quench, last relaxed in r²SCAN+rVV10 by our DFT code.", "cubic_cell_side_angstrom": 14.082, "positions_angstrom": {"Ge": [[5.97, 12.1, 11.6], [12.13, 3.64, 6.76], [14.01, 8.26, 1.34], [10.26, 13.58, 2.64], [7.91, 13.04, 0.21], [0.96, 10.33, 13.08], [12.54, 1.84, 3.58], [13.86, 9.54, 9.85], [5.15, 7.05, 8.04], [2.89, 1.59, 8.55]], "S": [[10.49, 13.55, 7.62], [11.94, 12.58, 3.69], [13.84, 8.92, 4.46], [12.77, 8.05, 11.12], [4.57, 3.93, 11.49], [12.52, 0.03, 4.95], [5.08, 10.31, 12.65], [4.48, 2.81, 4.4], [1.58, 11.91, 4.15], [2.22, 12.02, 13.87], [5.43, 6.91, 0.89], [9.17, 2.4, 11.89], [7.67, 3.68, 5.72], [2.22, 11.0, 5.91], [12.33, 10.36, 8.39], [10.21, 4.58, 0.57], [13.2, 13.36, 0.02], [12.24, 7.25, 2.29], [1.91, 13.79, 5.01], [3.53, 5.25, 12.67], [4.14, 11.63, 5.98], [8.52, 3.55, 3.73], [7.75, 1.19, 0.54], [12.5, 8.65, 7.21], [11.49, 13.17, 10.71], [5.8, 4.8, 10.09], [5.52, 2.32, 2.69], [8.39, 0.22, 3.65], [12.17, 4.01, 0.09], [11.11, 4.92, 11.3], [10.21, 4.1, 7.78], [13.77, 4.98, 7.53], [11.04, 1.49, 1.97], [0.56, 11.21, 11.07], [11.83, 3.74, 4.55], [3.9, 7.69, 2.21], [4.6, 13.82, 11.89], [12.56, 5.42, 12.75], [10.96, 7.32, 7.41], [7.67, 5.46, 12.67], [3.73, 4.71, 4.03], [6.84, 6.71, 4.53], [1.51, 2.84, 9.82], [7.44, 12.66, 4.48], [6.89, 3.89, 2.58], [9.13, 12.06, 7.29], [8.94, 2.69, 6.9], [13.04, 1.76, 7.51], [8.09, 12.45, 12.14], [1.38, 8.55, 8.6], [8.44, 7.34, 13.17], [9.84, 12.18, 0.97], [7.34, 1.95, 12.76], [6.26, 10.27, 0.26], [13.18, 0.26, 10.96], [0.89, 13.09, 0.97], [3.98, 7.76, 6.26], [5.08, 1.49, 8.89], [4.74, 9.28, 3.18], [3.13, 9.53, 9.13], [2.24, 8.47, 13.08], [10.17, 0.15, 9.54], [1.27, 8.87, 3.04], [13.06, 0.96, 12.88], [4.52, 5.16, 0.44], [1.69, 4.76, 4.19], [7.46, 13.01, 6.5], [5.76, 12.01, 9.38], [7.43, 7.03, 8.1], [2.24, 2.52, 6.65], [9.7, 8.74, 10.36], [6.09, 12.11, 1.16], [2.53, 13.51, 8.96], [4.39, 8.13, 9.9], [4.69, 4.88, 8.32], [13.21, 10.0, 0.2], [11.24, 9.28, 11.67], [1.05, 7.01, 13.96], [0.49, 2.15, 2.6], [6.94, 9.64, 5.91], [0.78, 4.18, 2.44], [3.92, 13.67, 5.2], [8.1, 8.66, 11.67], [13.08, 7.05, 4.18], [9.9, 7.44, 5.62]], "Si": [[0.6, 3.09, 7.92], [5.55, 8.35, 4.93], [7.85, 7.71, 6.13], [4.5, 13.7, 9.76], [9.52, 4.37, 12.64]]}}, "density": {"method": "The volume that VASP's r²SCAN+rVV10 gave after the learned potential's quench.", "known_error": "It was about 4% under the measured density in 32 chalcogenide glasses and films.", "g_per_cm3": 2.14}, "thermal_conductivity": {"method": "Calculated by the harmonic theory of Allen and Feldman, in r²SCAN+rVV10 without spin, by our plane-wave PAW DFT code. That relaxed the cell's atoms again at its volume, to 0.003 eV/Å, and found its force constants by perturbation theory, at 300 eV and Γ. They were interpolated to 4×4×4 wavevectors, with the long-ranged forces of the Born charges. A mode's diffusivity sums its couplings to the others by the heat flux, and we gave that sum's delta function a Gaussian's standard deviation of 0.67 meV, which is four spacings of the lower half of the modes. The modes have Bose–Einstein statistics, and the structure is frozen at every temperature. Anharmonicity, the long free paths of sound waves, any electrons' heat and a film's interfaces are left out.", "known_error": "It usually reads low, and it failed its check on changes. For about 35 chalcogenide glasses and films at room temperature, it gave a median of about 0.75 of the measured value, and 0.6 to 1.15 for eight in ten. Most bulk selenides read about 0.7, as did Ge₂Sb₂Te₅, the best-measured film, while one laboratory's films and two Te-rich glasses mostly read high. It followed the changes among bulk Ge–Ga–Se glasses, but among like tellurides it did worse than assuming none. Other temperatures are unchecked, and many such glasses soften or crystallise below 600 K.", "at_300_k_w_per_m_k": 0.172, "along_x_y_and_z_at_300_k_w_per_m_k": [0.205, 0.122, 0.19], "by_temperature_w_per_m_k": {"100 K": 0.146, "150 K": 0.159, "200 K": 0.166, "250 K": 0.17, "300 K": 0.172, "400 K": 0.175, "500 K": 0.176, "600 K": 0.177}}, "dielectric_response": {"method": "Perturbation theory in r²SCAN+rVV10 by our DFT code, on one shifted k-point, with the ions' part from the harmonic modes at Γ. One soft mode can dominate that part in a cell.", "known_error": "These weren't checked against measurements, and defect levels in a quenched cell's gap can inflate them. In 99 chalcogenide cells the electronic constant was a median 6% above that of a method in VASP, and the static one 9%.", "electronic_dielectric_constant": 4.3, "static_dielectric_constant": 5.0, "mean_born_charges_e": {"Ge": 2.33, "S": -0.41, "Si": 2.38}}, "run_times": ["r²SCAN+rVV10 relaxation, perturbation theory with a field and Allen–Feldman sums in our DFT code (100 atoms): 539 s on 16 vCPUs (AMD EPYC)."]}